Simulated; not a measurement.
{"formula": "Ba2LaCr2TaO8", "space_group": "P4/mmm", "property": "orbital make-up of the electronic states", "method": {"name": "r²SCAN+U (U = 1 eV on Cr), with Löwdin's projections of the states", "program": "our DFT code", "known_error": "In our tests on eleven compounds of Cr to Ni, VASP's U, which acts on other orbitals than our DFT code's, gave the d states 1 to 9 points more of the valence edge, in one made the lowest empty state another band's, and moved the d states' centre up by up to 0.4 eV and the anion's p down by up to 0.6 in the five where those were compared, while another choice of orbitals often changes a share by 10 to 60% of itself."}, "notes": ["Our DFT code projects the states on free atoms' orbitals, made orthogonal by Löwdin's method, and our own script averages over energy, so counts and shares are approximate.", "A shell's centre is the mean energy of the middle 80% of its filled states, over all its element's atoms, and its marks are the means around their 10% and 90% points. Its count includes its share of the bonds, so a formally empty shell has one too.", "What a shell has below the lowest energy that is counted, as in the 2s bands of N, O and F, is left out, so its count can be short.", "Energies are from the valence-band top, and states are counted down to −12 eV, or −17 for Ba 5p. A shell may have gaps between its marks, so its centre is a mean and needn't be a level. Weight in a distant band can pull a mark far out, and the centre too.", "The U lowers the filled states of the shell that it acts on and raises the empty ones, so these figures depend on its size.", "The shares of the highest filled and the lowest empty state are means over any states that are degenerate with them. Those within 0.3 eV can differ, since a flatter band nearby can outweigh that state.", "The rest of the states lies in shells that aren't named, such as most elements' outer s, or in no orbital, as between the atoms. Most metals' empty p shells aren't projected on, so their neighbours' counts and shares take in part of that weight.", "The empty d shell of Ba is projected on for the shares, and not for the counts.", "The d shells of Ba and La are wide enough to take in part of the neighbours' states, so their weight in the filled states can be too high.", "The f shell of La is empty in the free atom, so its count is mixed in from other states, and its weight in the filled states depends much on the projection.", "These states are calculated without spin–orbit coupling, which would split Ba 5p and Ta 5d.", "The remaining notes are on the crystal's structure and ground state.", "In our tests on oxides, the gap in r²SCAN with a U missed measured ones by 0.5 eV on average, and was about as often too wide as too narrow.", "r²SCAN+U can choose the wrong magnetic order, or give one to a crystal that really has none."], "caution": "The crystal's structure or ground state is in some doubt; see the notes after the results.", "values": {"filled_shells": {"Ba 5p": {"electrons_per_atom": 5.9, "centre_eV": -12.52, "lower_mark_eV": -12.8, "upper_mark_eV": -11.3}, "La 5d": {"electrons_per_atom": 1.3, "centre_eV": -3.64, "lower_mark_eV": -5.3, "upper_mark_eV": -0.8}, "La 4f": {"electrons_per_atom": 0.2, "centre_eV": -2.65, "lower_mark_eV": -4.7, "upper_mark_eV": -0.4}, "Cr 3d": {"electrons_per_atom": 4.4, "centre_eV": -1.87, "lower_mark_eV": -4.8, "upper_mark_eV": -0.4}, "Ta 5d": {"electrons_per_atom": 2.3, "centre_eV": -5.77, "lower_mark_eV": -7.4, "upper_mark_eV": -4.1}, "O 2p": {"electrons_per_atom": 5.0, "centre_eV": -4.01, "lower_mark_eV": -6.0, "upper_mark_eV": -2.3}}, "shares_within_0.3_eV_of_the_valence_band_top_percent": {"Cr 3d": 63, "O 2p": 20, "La 5d": 2, "La 4f": 2, "Ta 5d": 1, "Ba 5d": 1, "the rest": 11}, "shares_within_0.3_eV_of_the_conduction_band_bottom_percent": {"Ta 5d": 94, "O 2p": 3, "Ba 5d": 2, "the rest": 1}, "shares_of_the_highest_filled_state_percent": {"Cr 3d": 57, "O 2p": 29, "La 5d": 3, "the rest": 11}, "shares_of_the_lowest_empty_state_percent": {"Ta 5d": 97, "Ba 5d": 2}}, "structure": {"cell": {"a": 4.01, "c": 11.909}, "sites": [["Ba", "2g", 0, 0, 0.3072], ["La", "1a", 0, 0, 0], ["Cr", "2h", 0.5, 0.5, 0.1409], ["Ta", "1d", 0.5, 0.5, 0.5], ["O", "2e", 0, 0.5, 0.5], ["O", "2h", 0.5, 0.5, 0.3355], ["O", "4i", 0, 0.5, 0.135]], "relaxed_in": "r²SCAN+U (U = 1 eV on Cr)", "starting_structure": "a calculated one from the Open Quantum Materials Database"}, "ground_state": {"method": "r²SCAN+U", "program": "our DFT code", "energy_above_hull_meV_per_atom": 34, "magnetic_order": "antiferromagnetic"}, "notes_on_the_results": {"notes": ["The highest energy at which Ba 5p holds most of the states is −12.21 eV, and the next band begins 4.25 eV above that.", "The remaining notes are on the crystal's structure and ground state.", "The lowest calculated mixture of competing phases rests on the fitted energy of Cr, with which that metal's compounds are usually off by 0.1 eV for each of its atoms, and seldom by over 0.3. Alloys and other metal-rich compounds of Cr are left out in r²SCAN+U, and one of them might lower the mixture.", "The electrons with a U may settle in several states, and this is the lowest that a search found in this cell."]}, "run_times": {"this_property": ["Our DFT code, r²SCAN+U single point with density of states, 2 runs (28 atoms, 75 k-points, 500-point k-mesh for the density of states, spin-polarised): 76 s to 1.9 min each on 16 vCPUs.", "Of these, the runs added for the analysis of the shells (methods run: r²SCAN+U) used 31 vCPU-minutes.", "Of these, the runs added for the analysis of the band edges (methods run: r²SCAN+U) used 20 vCPU-minutes.", "A calculation may also rest on runs that weren't added for it."]}}